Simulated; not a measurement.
{"molecule": "SiH3CH2SiH2Me", "what": "The cross section and rate for the ionisation of 1,3-disilabutane by electrons, with its polarisability, in the gas", "formula": "C2H10Si2", "smiles": "C[SiH2]C[SiH3]", "about": "Each species is calculated as one molecule in vacuum, in its lowest form found. Molecules are chosen to fill series, and some have never been made.", "series": ["The ions of carbosilanes, in the gas"], "method": {"structure": "The lowest form found of the neutral, a singlet, from starts that the learned potential OrbMol-v2 proposed. It was relaxed in ωB97X-D3(BJ), in PySCF.", "cross_section": "The binary-encounter-Bethe (BEB) model of Kim and Rudd (Phys. Rev. A 50, 3954), a formula with no fitted constant, on the binding and kinetic energies of Hartree–Fock orbitals from PySCF 2.15.1. Those are in def2-TZVP. The level with the largest share (97%) of the orbital that ωB97X-D3(BJ)'s ion lacks is moved to ωB97M-V's vertical ionisation energy, as is any that lies above that, and the others keep Hartree–Fock's energies, which are often too deep. The rates depend strongly on those levels, so they're rougher than the peak. It's the total over all the ions that a collision gives, but leaves out excitation followed by autoionisation. Orbitals of like energies are listed together. Atoms beyond Ne have that basis uncontracted, and SBKJC core potentials, after Huo and Kim (Chem. Phys. Lett. 319, 576). Ionisation from those cores is left out.", "on_G₀W₀'s_levels": "The same sum, on ωB97X-D3(BJ)'s orbitals in that basis, with their binding energies from PySCF's G₀W₀ (density-fitted, by analytic continuation), and with no level moved. Each estimates a band of the photoelectron spectrum, without spin–orbit coupling, though beyond about 20 eV a real band often breaks up into satellites. Levels that DFT puts deeper than 40 eV only keep DFT's energies, and are marked so. A level's make-up is Löwdin's, in the free atoms' orbitals.", "dipole_and_polarisability": "ωB97M-V without its VV10 term, in PySCF, with all electrons in x2c-TZVPPall and diffuse functions. The polarisability is the electronic part alone, from the dipole in small static fields."}, "checks_against_measurements": ["On 13 measured peak cross sections of main-group molecules (etchants, CO2 and halides of Si, Ga, Ge and Sn), BEB on Hartree–Fock's levels is off by a mean of 1.54 Å² (20.6%), and it misses the limits that were set beforehand (20% in values, 50% in their differences, and 85% of those with the right sign). Its mean signed error is -9.8%, and its largest is 3.71 Å². Its differences between related molecules are 38% off, and 10 of the 11 that are clearly not zero have the right sign. On those 13, BEB on G₀W₀'s levels is off by 22.7%, and misses the limits too. On 7 more (alcohols, oxides of nitrogen and C2H2), which are too few to judge, the two are off by 12.5% and 20.6%, or 16.1% and 19.5% with a rough value for SiMe4.", "The rates, and the cross sections away from the peak, aren't checked.", "On 240 measured photoelectron bands up to 20 eV, of 50 small closed-shell molecules with no metal (matched in order), G₀W₀ is off by a mean of 0.24 eV (1.6%) and at most 1.0 eV, which passes the limit of 3% that was set beforehand. On 58 measured first bands of closed shells, many with heavy atoms, G₀W₀ is off by a mean of 0.15 eV (1.3%) and at most 0.5 eV, which passes the limit of 3% that was set beforehand. Radicals' aren't checked.", "On 16 measured polarisabilities (of hydrides, halides, three metallocenes and OsO4), ωB97M-V is off by a mean of 0.31 Å³ (3.6%), which passes the limit of 6% that was set beforehand, as do its trends. Its mean signed error is -2.2%, and its largest is 0.93 Å³. Its differences between related molecules are 11% off, and 23 of the 23 that are clearly not zero have the right sign."], "vertical_ionisation_energy_eV": {"ωB97M-V": 10.69, "PBE0-D3(BJ)": 10.44, "r²SCAN-D4": 10.27, "B2GP-PLYP-D3(BJ)": 10.68, "CCSD(T)": 10.81}, "Hartree–Fock_orbitals_[binding_eV,kinetic_eV,electrons]": [[11.6, 23.6, 2, "moved to the ionisation energy"], [12.0, 25.4, 2], [12.4, 19.7, 2], [12.9, 17.0, 4], [13.8, 20.6, 2], [15.1, 24.9, 2], [15.4, 22.5, 2], [15.8, 22.1, 2], [18.2, 15.4, 2], [19.2, 11.2, 2], [25.3, 32.2, 2], [26.2, 28.1, 2], [305.0, 435.9, 4]], "BEB_cross_section_Å²": {"12 eV": 0.174, "15 eV": 1.62, "20 eV": 5.0, "30 eV": 9.76, "50 eV": 13.2, "70 eV": 13.6, "100 eV": 12.9, "200 eV": 9.79, "500 eV": 5.54, "1000 eV": 3.31}, "its_peak": {"eV": 66, "Å²": 13.6}, "BEB_rate_coefficient_for_Maxwellian_electrons_m³_per_s": {"kT = 2 eV": {"value": 2.2e-16, "with_the_methods'_highest_and_lowest_ionisation_energies": [2.2e-16, 2.5e-16]}, "kT = 3 eV": {"value": 2.3e-15, "with_the_methods'_highest_and_lowest_ionisation_energies": [2.2e-15, 2.4e-15]}, "kT = 5 eV": {"value": 1.7e-14, "with_the_methods'_highest_and_lowest_ionisation_energies": [1.7e-14, 1.8e-14]}, "kT = 10 eV": {"value": 9.5e-14, "with_the_methods'_highest_and_lowest_ionisation_energies": [9.4e-14, 9.7e-14]}}, "on_G₀W₀'s_levels": {"G₀W₀_levels_[binding_eV,kinetic_eV,electrons,make-up]": [[11.1, 23.5, 2, "43% C 2p, 29% H 1s"], [11.4, 25.7, 2, "49% C 2p, 27% H 1s"], [11.8, 20.2, 2, "51% H 1s, 25% Si 3p"], [12.3, 16.5, 2, "60% H 1s, 32% Si 3p"], [12.4, 18.2, 2, "43% H 1s, 32% Si 3p"], [13.1, 21.4, 2, "37% H 1s, 36% C 2p"], [14.3, 25.3, 2, "58% C 2p, 36% H 1s"], [14.6, 22.2, 2, "50% C 2p, 35% H 1s"], [14.9, 22.3, 2, "55% C 2p, 33% H 1s"], [16.9, 16.2, 2, "36% H 1s, 29% Si 3s"], [17.7, 11.4, 2, "41% Si 3s, 37% H 1s"], [22.3, 32.9, 2, "51% C 2s, 33% H 1s"], [22.9, 27.9, 2, "48% C 2s, 28% H 1s"], [279.1, 435.5, 4, "99% C 1s", "DFT's"]], "BEB_cross_section_Å²": {"12 eV": 0.195, "15 eV": 2.03, "20 eV": 5.85, "30 eV": 11.0, "50 eV": 14.4, "70 eV": 14.8, "100 eV": 13.9, "200 eV": 10.5, "500 eV": 5.9, "1000 eV": 3.51}, "its_peak": {"eV": 64, "Å²": 14.8}, "BEB_rate_coefficient_for_Maxwellian_electrons_m³_per_s": {"kT = 2 eV": 2.7e-16, "kT = 3 eV": 2.7e-15, "kT = 5 eV": 2e-14, "kT = 10 eV": 1.1e-13}, "agreement": "Its first level, at 11.05 eV, is 3% above ωB97M-V's vertical ionisation energy. Its peak is 9% above that on Hartree–Fock's levels, and its rate at kT = 3 eV is 19% above theirs."}, "in_ωB97M-V": {"dipole_moment_D": 0.67, "mean_polarisability_Å³": 12.0}, "atoms_in_ωB97X-D3(BJ)_Å": "C 0.000 0.000 0.000; Si 0.861 -1.551 -0.594; C 2.701 -1.470 -0.263; Si 3.496 0.080 -0.934; H -1.089 -0.074 -0.147; H 0.356 0.887 -0.548; H 0.189 0.167 1.073; H 0.274 -2.740 0.086; H 0.646 -1.715 -2.059; H 3.183 -2.351 -0.719; H 2.883 -1.523 0.823; H 4.981 -0.002 -0.891; H 3.081 0.304 -2.346; H 3.074 1.262 -0.136", "run_times": ["ωB97X-D3(BJ) relaxations of a neutral species, with its vibrations, and its single points in four functionals and with spin–orbit coupling, and its ions at that structure, its Hartree–Fock orbitals and its dipole in small fields, in PySCF (14 atoms): 433 s on 4 vCPUs (AMD EPYC).", "ωB97X-D3(BJ) single points of a neutral and its cation, with the neutral's Hartree–Fock orbitals and G0W0 levels, in PySCF (14 atoms): 41 s on 4 vCPUs (AMD EPYC)."]}